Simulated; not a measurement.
{"formula": "BaLaN4", "space_group": "C2", "property": "Bader charges", "method": {"name": "r²SCAN, with Bader's analysis of the density", "program": "our DFT code", "known_error": "In our tests on over 100 crystals, our DFT code's and VASP's mean charges of an element differed by 0.01 e in the median, and by about 0.3 e at most, in perchlorates, where our DFT code's match a calculation with all the electrons."}, "notes": ["A Bader charge is not an oxidation state: in a salt it's usually smaller, and in an alloy it also counts how the atoms share the space.", "Our own script averages the atoms' charges, and gives any maximum of the density on a bond between two like atoms of a non-metal or metalloid to those atoms.", "Electrons between the atoms, as in an electride, count as an atom's unless the density has a maximum there."], "structure": {"cell": {"a": 6.852, "b": 4.218, "c": 6.98, "beta": 103.99}, "sites": [["Ba", "2a", 0, 0, 0], ["La", "2b", 0, 0.4072, 0.5], ["N", "4c", 0.195, 0.8363, 0.6808], ["N", "4c", 0.2059, 0.5607, 0.2255]], "relaxed_in": "r²SCAN", "starting_structure": "a calculated one from the Open Quantum Materials Database"}, "values": {"mean_charges_e": {"Ba": 1.38, "La": 1.79, "N": -0.79}, "mean_basin_volumes_Å3": {"Ba": 24.1, "La": 20.3, "N": 13.4}}, "ground_state": {"method": "r²SCAN", "program": "our DFT code", "energy_above_hull_meV_per_atom": 31, "magnetic_order": "none"}, "run_times": {"this_property": ["Our DFT code, r²SCAN single point with Bader charges (6 atoms, 864 k-points): 28 s on 4 vCPUs (AMD EPYC)."]}}